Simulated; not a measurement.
{"formula": "FeNi5Pd2", "space_group": "I4/mmm", "property": "plasma frequency and Fermi velocity", "method": {"name": "r²SCAN", "program": "The DFT code and BoltzTraP2 26.3.1", "known_error": "In our tests on 28 metals, its plasma frequencies missed the measured ones by 13% in the median and were mostly too high, most of all in the magnets Fe and FeSn, at 1.7 and 2.6 times the measured."}, "notes": ["BoltzTraP2 interpolated the bands from 10820 irreducible k-points. The sums over the Fermi surface are at 300 K, without spin–orbit coupling. The plasma frequency is Drude's, unscreened. All electrons are taken to have one mean free path λ, which isn't calculated. Correlations that make electrons heavier are left out.", "These are the figures of the magnetic order that is given, and can change much with that order.", "The remaining notes are on the crystal's structure and ground state.", "r²SCAN puts the magnetic metals Cr, Fe and Co too low in energy beside many of their compounds, so one that has been made can seem unstable, most of all where that element is among its competing phases.", "r²SCAN can give a metal moments that are too large, or that the real one lacks, and can choose the wrong order."], "values": {"plasma_frequency_eV": 5.7, "rms_fermi_velocity_1e5_m_per_s": 4.9, "resistivity_times_mean_free_path_1e-16_ohm_m2": 9.34, "lowest_plasma_frequency_eV": 5.16, "highest_plasma_frequency_eV": 5.95, "resistivity_times_mean_free_path_along_best_axis_1e-16_ohm_m2": 8.14, "resistivity_times_mean_free_path_along_worst_axis_1e-16_ohm_m2": 13.2, "spin_polarisation_of_current_percent": 56}, "structure": {"cell": {"a": 3.669, "c": 14.107}, "sites": [["Fe", "2a", 0, 0, 0], ["Ni", "2b", 0, 0, 0.5], ["Ni", "8g", 0, 0.5, 0.1159], ["Pd", "4e", 0, 0, 0.2524]], "relaxed_in": "r²SCAN", "starting_structure": "a calculated one from the Alexandria database"}, "ground_state": {"method": "r²SCAN", "program": "dft", "energy_above_hull_meV_per_atom": 44, "magnetic_order": "ferromagnetic"}, "notes_on_the_results": {"notes": ["The plasma frequency is 5.95 eV in the ab plane and 5.16 along c, with a root mean square of 5.70.", "The resistivity times λ is 8.14 × 10⁻¹⁶ Ω m² in the ab plane and 13.2 along c, with a harmonic mean of 9.34.", "The mean plasma frequency is 5.03 eV for the majority spin and 2.67 eV for the minority spin, which add in squares. In these sums the two spins have 0.16 and 0.45 states per eV and atom, with root-mean-square velocities of 8.46 and 2.67 × 10⁵ m/s. With one relaxation time, the current's spin polarisation is 56%, in favour of the majority spin."]}, "run_times": {"this_property": ["r²SCAN single point with band energies, 44 runs (8 atoms, 1,125 k-points, spin-polarised): from 15 s (bands at 87 k-points) to 28 s (bands at 467 k-points) on 16 vCPUs (AMD EPYC), summing to 15 min.", "BoltzTraP2, band interpolation and Boltzmann transport, 4 runs (8 atoms, 16 bands): from 32 s (212 irreducible k-points) to 49 s (1,368 irreducible k-points) on 4 vCPUs (Intel Xeon), summing to 2.5 min.", "BoltzTraP2, band interpolation and Boltzmann transport, 2 runs (8 atoms, 16 bands): 2.0 min (3,738 irreducible k-points) and 9.2 min (10,820 irreducible k-points) on 32 vCPUs (AMD EPYC).", "Together these used 10 vCPU-hours."]}}